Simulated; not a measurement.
{"formula": "RbFe2SnBr8", "space_group": "P1", "property": "band gap", "method": {"name": "HSE06, without phonons or spin–orbit coupling, but for the values that name the coupling", "program": "dft", "known_error": "In our tests on 44 magnetic insulators of 3d metals, HSE06 missed the measured gap, mostly an edge of absorption, by 0.7 eV on average, and was usually too wide."}, "notes": ["Whether the gap is direct is judged in the zone of the magnetic cell, which is twice as large as the crystal's primitive cell and folds its bands.", "That is with the moments along c, and is only an estimate, since a magnet's band edges may be other states in the two methods.", "The remaining notes are on the crystal's structure and ground state.", "r²SCAN+U+rVV10 can choose the wrong magnetic order, or give one to a crystal that really has none.", "With a U, an order of the d orbitals can distort a crystal far more than it really does."], "values": {"band_gap_eV": 2.07, "gap_type": "indirect, but nearly direct", "least_direct_gap_eV": 2.08, "band_gap_with_spin_orbit_eV": 2.06, "sizes_of_the_largest_moments_within_atomic_spheres_μB": {"Fe": 3.92, "Br": 0.14}}, "structure": {"cell": {"a": 6.228, "b": 6.507, "c": 11.133, "alpha": 87.2, "beta": 86.32, "gamma": 63.47}, "sites": [["Rb", "1a", 0, 0, 0], ["Fe", "1a", 0.2313, 0.3539, 0.2563], ["Fe", "1a", 0.6454, 0.5878, 0.7432], ["Sn", "1a", 0.8907, 0.057, 0.4724], ["Br", "1a", 0.1578, 0.753, 0.2838], ["Br", "1a", 0.2698, 0.9015, 0.7165], ["Br", "1a", 0.3933, 0.2251, 0.0588], ["Br", "1a", 0.4635, 0.0669, 0.4127], ["Br", "1a", 0.5992, 0.2491, 0.7283], ["Br", "1a", 0.7646, 0.6022, 0.9373], ["Br", "1a", 0.8177, 0.3804, 0.2831], ["Br", "1a", 0.9361, 0.5739, 0.5919]], "relaxed_in": "r²SCAN+U+rVV10 (U = 2.5 eV on Fe)", "starting_structure": "a calculated one from the Alexandria database"}, "ground_state": {"method": "r²SCAN+U+rVV10", "program": "dft", "energy_above_hull_meV_per_atom": 104, "band_gap_eV": 1.53, "band_gap_with_spin_orbit_eV": 1.52, "magnetic_order": "antiferromagnetic"}, "notes_on_the_results": {"notes": ["The gap with spin–orbit coupling is HSE06's, less the 0.01 eV that the coupling takes from the gap in r²SCAN+U+rVV10 on this structure.", "The remaining notes are on the crystal's structure and ground state.", "The crystal's relaxation began in space group P-3 with 12 atoms in the primitive cell, and didn't keep that symmetry."]}, "run_times": {"this_property": ["HSE06 single point with band energies (24 atoms, 8 k-points, bands at 5 k-points, spin-polarised): 3.4 min on 32 vCPUs (Intel Xeon)."]}}